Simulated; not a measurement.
{"formula": "InOCl", "space_group": "Pmmn", "property": "spin–orbit splittings at the band edges", "method": {"name": "r²SCAN with spin–orbit coupling", "program": "dft", "known_error": "In our tests on 11 semiconductors with no atom heavier than tellurium, r²SCAN's split-off energies were typically 5% under the measured ones (in Carrier and Wei, arXiv:cond-mat/0403409), while its gaps are usually too narrow, and its spin splittings have had only one test against measurement (Sakano et al., arXiv:1205.3005)."}, "notes": ["The bands, and so the gap, were made self-consistent with spin–orbit coupling, with no atom moved.", "The crystal has an inversion, which with time reversal keeps every level twofold, so no band's spins are split.", "Coordinates of k are in the reciprocal axes of the conventional cell.", "The remaining notes are on the crystal's structure and ground state.", "The gap in r²SCAN+rVV10 is typically 20 to 30% too narrow, by our tests."], "caution": "The crystal's structure or ground state is in some doubt; see the notes after the results.", "structure": {"origin_choice": 2, "cell": {"a": 3.533, "b": 4.077, "c": 8.064}, "sites": [["In", "2a", 0.25, 0.25, 0.1233], ["O", "2b", 0.25, 0.75, 0.0459], ["Cl", "2b", 0.25, 0.75, 0.6535]], "relaxed_in": "r²SCAN+rVV10", "starting_structure": "a calculated one from the Materials Project"}, "values": {"r²SCAN_gap_without_the_coupling_eV": 3.12, "r²SCAN_gap_with_the_coupling_eV": 3.12, "valence_top_at": "zone-boundary point k = (0.5, 0.5, 0)", "conduction_bottom_at": "Γ", "valence_spin_splitting_meV": 0, "valence_spin_splitting_coefficient_α_eV_Å": 0, "conduction_spin_splitting_meV": 0, "conduction_spin_splitting_coefficient_α_eV_Å": 0}, "ground_state": {"method": "r²SCAN+rVV10", "program": "dft", "energy_above_hull_meV_per_atom": 0, "magnetic_order": "none"}, "notes_on_the_results": {"notes": ["Without the coupling, neither edge is a threefold level that lies clear of the other bands, so no split-off energy is given.", "The remaining notes are on the crystal's structure and ground state.", "Learned potentials relaxed some other structures of this formula and put them higher, and DFT didn't calculate them, so one may still be lower."]}, "run_times": {"this_property": ["r²SCAN single point, 2 runs (6 atoms): 5 s (80 k-points) and 7 s (336 k-points) on 4 vCPUs (AMD EPYC).", "r²SCAN single point with band energies, 4 runs (6 atoms, 80 k-points): from 5 s (bands at 16 k-points) to 9 s (bands at 109 k-points) on 4 vCPUs (AMD EPYC), summing to 25 s.", "r²SCAN+SOC single point with band energies (6 atoms, 80 k-points, with a search for the band edges over many further k-points): 6 s on 16 vCPUs (AMD EPYC).", "Together these used 4.1 vCPU-minutes."]}}